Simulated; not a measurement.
{"formula": "Na2PtH6", "space_group": "Fm-3m", "property": "point defect", "of": {"defect": "interstitial Li"}, "method": {"name": "HSE06 supercell at one k-point, with the atoms held where r²SCAN left them after a search in PBEsol, and corrected for its size", "program": "VASP 6.6.1, with our DFT code for the band gap and the permittivities, and pydefect 0.10.1 for the correction"}, "notes": ["Charges from +1 to −1 were calculated, in a supercell of 72 atoms whose images lie 10.3 Å apart. There, at one mean-value k-point, away from Γ, VASP relaxed six defect structures with PBEsol, and then, with r²SCAN, the best at each charge that the defect held. A relaxation stops, often at its first step in the second functional, once it is predicted to gain under 4 meV more in the first or 8 meV in the second, and that gain is counted. One that runs out of steps may have up to 50 meV left. The size correction (after Kumagai and Oba) uses a static permittivity of 6.6.", "This method can miss carriers that trap themselves on low-spin Co in its oxides, so it may miss one on Pt here, and a shallow level may in truth be deep.", "Only its likeliest places were calculated, so a lower one may have been missed. Only the nearest neighbours are listed, so longer bonds may be left out.", "A shallow level's depth isn't the hybrid's own, since the model takes its mass and permittivity from the study in r²SCAN. In such a compound of Pt, HSE06's gap may be too wide as well as too narrow, and the levels' depths err with it.", "The remaining notes are on the crystal's structure and ground state.", "The gap in r²SCAN is typically 20 to 30% too narrow, by our tests.", "With spin–orbit coupling a gap in r²SCAN is usually too narrow, so it needn't be nearer the real one than the gap without."], "structure": {"cell": {"a": 7.266}, "sites": [["Na", "8c", 0.25, 0.25, 0.25], ["Pt", "4a", 0, 0, 0], ["H", "24e", 0.2251, 0, 0]], "relaxed_in": "r²SCAN", "starting_structure": "a calculated one from the Materials Project"}, "values": {"host_band_gap_eV": 4.61, "stable_charges": [1, 0], "transition_levels": [{"charges": "+1/0", "above_valence_band_eV": 4.48, "below_conduction_band_eV": 0.13, "kind": "shallow donor"}]}, "ground_state": {"method": "r²SCAN", "program": "our DFT code", "energy_above_hull_meV_per_atom": 0, "magnetic_order": "none"}, "notes_on_the_results": {"notes": ["VASP then ran HSE06 on three of the defect's structures and on the perfect cell, with the atoms held. Those are the states that were stable in r²SCAN or might become so, and the hybrid hasn't tested any other charge. The valence-band top is the perfect cell's highest level, moved by r²SCAN's step from its k-point to the true top, and the gap of 4.6 eV is HSE06's by our DFT code. These values leave out spin–orbit coupling, which narrows the ground state's gap by 0.15 eV.", "As the Fermi level rises through the gap, the defect's charge goes from +1 to 0. (+1/0) is shallow: no deeper state of its electron was found, and a hydrogen-like model with a calculated band mass of 0.42 free-electron masses binds it by roughly 0.13 eV. No negative state was found to be stable in the gap (though the crossing (+1/−1) lies only 0.18 eV inside the conduction band).", "Counting from the valence-band top, the study from r²SCAN's energies, in the same gap, has (+1/0) at 4.39 eV.", "At a charge of +1, it has 6 H at 1.95 Å."], "on_the_method": {"known_error": "This sort of defect wasn't checked systematically, but donors' levels deeper than 0.1 eV were 0.3 eV from measured ones on average, and anion vacancies' 0.5 eV."}}, "run_times": {"this_property": ["Our DFT code, r²SCAN single point (9 atoms, 5×5×5 k-mesh): 3 s on 4 vCPUs (Intel Xeon 6975P-C).", "Our DFT code, HSE06 single point with band energies (9 atoms, 4×4×4 k-mesh, bands at 1 k-point): 6 s on 16 vCPUs (Intel Xeon).", "Our DFT code, r²SCAN single point with band energies (9 atoms, 6×6×6 k-mesh, bands at 4 k-points): 5 s on 4 vCPUs (Intel Xeon).", "Our DFT code, r²SCAN DFPT Γ-point phonons, permittivity and Born charges with their ground state (9 atoms, 5×5×5 k-mesh, further k-points of its own for the field's response): 14 s on 4 vCPUs (Intel Xeon).", "pydefect, finite-size charge corrections, 9 runs: 2 to 3 s each on 4 vCPUs (AMD EPYC), summing to 25 s.", "Its runs, timed or not, include those on the perfect crystal, and the semilocal search for the defect's structures."]}}